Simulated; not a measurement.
{"film": "amorphous InGaZnO₄ of low density (5.24 g/cm³)", "defect": "one added H", "method": "Plane-wave PAW DFT in VASP 6.6.1, with the potentials In_d, Ga_d_GW, Zn, O and H, at 450 eV, in a periodic amorphous cell of about 72 metal atoms, made self-consistent at the one k-point (¼, ¼, ¼). Each run begins with a rough one in PBEsol, which in a charged cell gives a BRMIX warning, as it starts from neutral atoms. Every run is a single point at a structure that r²SCAN relaxed in our DFT code, in a cell that a learned potential had quenched. A defect's structure is a minimum from a search about one site. It needn't be the lowest there, nor its charge the stable one. The cell has one defect for about 100 O, and a uniform background cancels any charge. Its O are matched to the perfect film's by the least movement, which also names any vacant site, and a distance from the defect is from the nearest of that site and its H. r²SCAN and LAK are meta-GGAs, and HSE06 is a screened hybrid. A shift is a core electron's binding energy, as XPS sees it, less its element's mean in the perfect cell. An initial-state shift has no hole, and is that of the depth of r²SCAN's 1s level, for the metals too. A shift with the hole comes from the cost in total energy of taking an electron from one atom's O 1s, In 3d, Ga 2p or Zn 2p shell and out of the cell, while the valence electrons relax, without spin, and the atoms and the other core electrons are held. That cost less the 1s level's depth is set against its mean over eight O, or two atoms of that metal, drawn at random from the perfect cell, and the difference is added to the initial-state shift. A defect's cell is aligned with the perfect one on the levels of the half of the atoms that lie furthest from the defect. The atoms described are any hydroxyl's O, the nearest metal to any H on metal and, where electrons are trapped, the nearby metal or pair of metals whose spheres gain most s electrons in r²SCAN. Beside an H, those must also match the metals that hold the electrons in our DFT code. If that leaves no O or no metal, the most changed one is added, which is that within 4 Å whose 1s level the defect moves most, up or down. In, Ga and Zn count as bonded to O within 2.65, 2.35 and 2.5 Å, and to H within 2.45, 2.2 and 2.25, and H to O within 1.3.", "film's_making": "The film is modelled by 8 cubic, periodic and stoichiometric cells of 168 atoms, with no surface and no hydrogen of their own. A learned potential cooled each from a melt, at 10 K/ps from 1,900 to 700 K, in a swollen box that it then released, which left it less dense, with wider voids. r²SCAN relaxed the cells to zero pressure, though a cube keeps a shear stress of about 1 GPa, and aged them: it put a vacancy (neutral, and +2) or a proton at each O, or a hydride beside each metal atom, relaxed, undid that and relaxed again, and kept any form that was over 0.04 eV lower with no O–O or metal–metal bond. A wider search can still find lower ones. A sputtered or ALD film isn't made so, and its structure may differ.", "known_errors": "An initial-state shift can have the wrong sign beside a defect: in our first 450 or so defects, r²SCAN's hole added 0.4 to 1.0 eV at a hydroxyl, and took 0.3 to 1.0 eV from a metal with trapped electrons, 0.2 ± 0.1 from a hydride's metal and 0.1 ± 0.2 from an O beside a vacancy. Beside a charged defect that was alone, with no free carriers, the shifts would be roughly 0.2 eV higher for each positive charge and lower for each negative one, which can be 100% of them, and that isn't added. The few drawn atoms leave the zero of the shifts with a hole unsure by about 0.04 eV, or 8% of a shift of 0.5 eV. In five defects' cells, a cutoff of 600 eV or four k-points moved r²SCAN's shifts by at most 0.01 eV, or 2% of their mean size. Between gases, such shifts were within about 5% of those of PySCF with all electrons, though each metal had only two or three gases. No larger cell was tried, and no second code has repeated a film.", "lab_check": "Against hydroxyls' measured O 1s shifts in eight crystalline hydroxides and oxyhydroxides, r²SCAN's were 14% (0.16 eV) off on average, mostly too small, which passes our bar of 25%. LAK's and HSE06's were 12% off. In amorphous InGaZnO₄, ZnGa₂O₄ and ZnAl₂O₄, seven separations of O 1s from a metal's line, less the same in that metal's own oxide, were 92% (0.23 eV) off in r²SCAN, which misses that bar, though the sources themselves scatter by 0.1 to 0.3 eV. The shifts of metal–metal bonds in GaSe and InSe had the right sign and were 33% too small, but are too few for a test. No shift at a vacancy or a hydride was checked.", "series": "XPS shifts: added H atoms in amorphous InGaZnO₄ of low density (5.24 g/cm³)", "cell": {"name": "cell 8, site 117", "atoms_with_no_defect": "In24 Ga24 Zn24 O96", "side_Å": 13.34, "film's_density_g/cm³": 5.24}, "charge": "−1", "hydrogen_is": "H on metal", "atoms_within_4_Å_of_the_defect_or_described_below,_by_their_numbers_in_this_cell,_xyz_in_Å": "H 168: 0.00 0.00 0.00; In 9: -1.25 -0.45 -1.29; In 4: 1.59 -0.56 1.28; O 82: 2.20 -1.21 -0.72; O 117: 0.44 0.65 2.52; O 104: 0.14 0.01 -2.80; O 102: -2.85 -0.32 0.07; Ga 44: 1.89 -0.39 -2.37; O 119: -0.98 -2.49 -1.67; O 165: 2.86 1.34 0.67; Zn 59: 0.10 2.45 2.19; O 77: -1.56 -1.86 2.35; Zn 62: -0.98 -0.23 3.30; O 89: 1.23 -2.54 2.10; Ga 36: -3.13 -1.56 1.43; O 142: -2.52 2.22 1.80; O 101: -2.89 0.20 -2.52; Zn 54: -3.53 1.66 0.28; O 124: 1.30 3.55 1.06; Ga 27: 3.22 2.10 -0.96", "about_this_form": ["This form came from a search for H on metal, which usually isn't the lowest at this charge: in r²SCAN a hydroxyl beside a metal–metal bond is often lower."], "atoms": [{"line": "O 1s of atom 101", "is": "the most changed O within 4 Å", "neighbours_(and_how_many_O_each_metal_has)": "Ga at 1.82 Å (4 O), Zn at 2.09 Å (5 O), In at 2.15 Å (4 O)", "from_the_defect_Å": 3.84, "in_the_perfect_film": "Ga at 1.85 Å (4 O), Zn at 2.01 Å (4 O), In at 2.08 Å (4 O)", "moved_from_there_Å": 0.32, "initial-state_shift_in_r²SCAN_eV": -0.45, "of_which_the_change_from_the_perfect_film_eV": -0.62, "shift_with_the_hole_eV": {"r²SCAN": -0.46, "LAK": -0.44, "HSE06": -0.48}}, {"line": "In 3d of atom 9", "is": "the nearest metal to an H on metal", "neighbours": "O at 2.10, 2.10, 2.11 and 2.15 Å; H at 1.85 Å; nearest metal Zn at 3.25 Å", "from_the_defect_Å": 1.85, "in_the_perfect_film": "O at 2.03, 2.04, 2.06 and 2.08 Å; nearest metal Zn at 3.27 Å", "moved_from_there_Å": 0.47, "initial-state_shift_in_r²SCAN_eV": -0.28, "of_which_the_change_from_the_perfect_film_eV": -0.46, "shift_with_the_hole_eV": {"r²SCAN": -0.43, "LAK": -0.43, "HSE06": -0.44}}], "other_atoms_within_4_Å": {"columns": "the atom (and its neighbours), its distance from the defect in Å, its initial-state shift in r²SCAN, and the change in that from the perfect film, in eV", "rows": ["In 4 (5 O and 1 H, was 5 O) 2.12 -0.05 -0.12", "O 82 (InGa2) 2.62 0.27 -0.21", "O 117 (InZn2) 2.64 -0.33 -0.10", "O 104 (In2Ga) 2.80 -0.01 -0.47", "O 102 (InGaZn2, was InGaZn) 2.87 -0.24 -0.08", "Ga 44 (4 O) 3.06 0.25 0.02", "O 119 (In2Zn) 3.15 -0.14 -0.35", "O 165 (InGa2) 3.23 -0.15 -0.06", "Zn 59 (3 O, was 4 O) 3.29 0.06 0.17", "O 77 (InGaZn) 3.38 -0.14 0.09", "Zn 62 (3 O) 3.45 0.22 0.02", "O 89 (In3) 3.52 -0.46 -0.08", "Ga 36 (4 O) 3.78 -0.33 -0.12", "O 142 (InZn2, was InZn3) 3.81 -0.24 -0.14", "Zn 54 (4 O) 3.91 0.02 0.09", "O 124 (In2Zn) 3.93 -0.50 -0.09", "Ga 27 (4 O) 3.96 0.09 0.08"]}, "initial-state_shifts_in_r²SCAN_of_the_cell's_96_O": {"mean_change_from_the_perfect_film_of_the_11_within_4_Å_eV": -0.19, "greatest_eV": {"here": 0.7, "at_the_same_sites_in_the_perfect_film": 0.76}, "number_over_+0.8_eV": {"here": 0, "at_the_same_sites_in_the_perfect_film": 0}}, "rough_addition_to_the_shifts_beside_the_defect_if_it_were_alone,_with_no_background_or_free_carriers,_as_a_point_charge_in_the_film's_calculated_static_permittivity_eV": -0.25, "mean_seconds_for_one_hole_on_16_vCPUs,_with_the_last_two_starting_from_r²SCAN's_orbitals": {"the start in PBEsol": 270, "r²SCAN": 520, "LAK": 578, "HSE06": 2835}, "run_times": ["r²SCAN ground state, with core levels and field gradients, in VASP, 2 runs (168 to 169 atoms): 573 to 588 s each on 16 vCPUs (AMD EPYC, Intel Xeon).", "single points with a core hole in r²SCAN, then LAK, then HSE06, in VASP, 2 runs (169 atoms): 3,000 to 5,411 s each on 16 vCPUs (AMD EPYC).", "LAK ground state, with core levels and field gradients, in VASP (169 atoms): 939 s on 16 vCPUs (AMD EPYC).", "HSE06 ground state, with core levels and field gradients, in VASP (169 atoms): 3,584 s on 16 vCPUs (Intel Xeon)."]}